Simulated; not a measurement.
{"formula": "Tl3Nd2DySe6", "space_group": "C2/m", "property": "relaxed structure and formation energy", "method": {"name": "r²SCAN+rVV10", "program": "our DFT code"}, "notes": ["A learned potential took the relaxation's first steps, and DFT finished it. No distortion of lower symmetry was looked for, except any that an order of spins or orbitals brings, so the crystal may be unstable against one.", "The values with spin–orbit coupling rest on a further run, with no atom moved. All the others leave it out. In our tests on six compounds, our DFT code and VASP differed by 0.01 eV per atom on average in the coupling's effect on the formation energy.", "The hull is built from a list of measured and predicted phases of these elements, in the same method. Most of those were relaxed by a learned potential and then loosely by DFT, which in a few left the potential's cell as it was.", "A label such as Tl1 counts that element's sites, in the structure's order.", "The formation energy is relative to hcp Tl, double hcp Nd, hcp Dy (taken without spin, though weak 5d moments would lower that metal by about 20 meV per atom in r²SCAN with 4f frozen) and trigonal Se.", "Our list of phases has no other structure of this formula, so none was compared.", "Nd and Dy are calculated as trivalent, with their 4f electrons held in the core, so those moments and levels are left out. Their PAW files are pslibrary's, regenerated with an added f projector that was set by agreement with VASP.", "Holding 4f in the core leaves false steps in formation energy from one lanthanide to the next. The energy above the hull mostly cancels these steps. A frozen 4f shell overstates the lanthanides' contraction. In our r²SCAN tests against measured cells, insulators' volumes were typically 2% too large with Pr or Nd and 1 to 2% too small with Dy to Tm, against 0.5% too large with Y, La or Lu.", "The gap in r²SCAN+rVV10 is typically 20 to 30% too narrow, by our tests.", "Its values with spin–orbit coupling are our DFT code's without it, plus the changes that VASP finds in r²SCAN, since our DFT code can't add it with our PAW files that hold 4f electrons in the core."], "structure": {"cell": {"a": 7.325, "b": 12.683, "c": 8.053, "beta": 107.64}, "sites": [["Tl", "2a", 0, 0, 0], ["Tl", "4g", 0, 0.3314, 0], ["Nd", "4h", 0, 0.1665, 0.5], ["Dy", "2d", 0, 0.5, 0.5], ["Se", "4i", 0.2463, 0, 0.7125], ["Se", "8j", 0.2323, 0.3378, 0.7101]], "relaxed_in": "r²SCAN+rVV10", "before_relaxation": {"source": "a calculated one from the Alexandria database", "space_group": "C2/m", "cell": {"a": 7.415, "b": 12.839, "c": 8.144, "beta": 107.66}, "sites": [["Tl", "2a", 0, 0, 0], ["Tl", "4g", 0, 0.3319, 0], ["Nd", "4h", 0, 0.1666, 0.5], ["Dy", "2d", 0, 0.5, 0.5], ["Se", "4i", 0.2449, 0, 0.7099], ["Se", "8j", 0.2319, 0.3375, 0.7079]]}}, "values": {"formation_energy_eV_per_atom": -1.59, "energy_above_hull_meV_per_atom": 2, "band_gap_eV": 1.35, "gap_is_direct": false, "least_direct_gap_eV": 1.97, "density_g_per_cm3": 7.16, "volume_Å3_per_atom": 29.7, "magnetic_order_without_4f_moments": "none", "formation_energy_with_spin_orbit_eV_per_atom": -1.556, "band_gap_with_spin_orbit_eV": 1.32, "least_direct_gap_with_spin_orbit_eV": 1.81, "dimensions_of_bonding": 3, "is_polar": false, "nearest_neighbours_Å": {"Dy–Se": 2.87, "Nd–Se": 2.95, "Tl–Se": 3.28}, "neighbours": {"Tl1": "6 Se (4 at 3.28 and 2 at 3.34 Å) [TlSe₆ octahedron, angles 78 to 102°]", "Tl2": "6 Se (4 at 3.28 and 2 at 3.34 Å) [TlSe₆ octahedron, angles 78 to 101°]", "Nd": "6 Se (4 at 2.95 and 2 at 2.96 Å) [NdSe₆ octahedron, angles 85 to 93°]", "Dy": "6 Se (4 at 2.87 and 2 at 2.88 Å) [DySe₆ octahedron]", "Se1": "1 Dy at 2.88 Å, 2 Nd at 2.96 Å and 3 Tl (2 at 3.28 and 1 at 3.34 Å)", "Se2": "1 Dy at 2.87 Å, 2 Nd at 2.95 Å and 3 Tl (2 at 3.28 and 1 at 3.34 Å)"}, "lowest_mixture_of_other_formulas": [{"formula": "TlNdSe2", "space_group": "R-3m", "share_of_atoms": 0.667, "formation_energy_eV_per_atom": -1.585, "structure_is_from": "the Materials Project"}, {"formula": "TlDySe2", "space_group": "R-3m", "share_of_atoms": 0.333, "formation_energy_eV_per_atom": -1.608, "structure_is_from": "the Materials Project"}], "energy_above_that_mixture_meV_per_atom": 2}, "notes_on_the_results": {"notes": ["Through its 6 Se, each Tl shares edges with 6 Tl, 4 Nd and 2 Dy, and corners with 4 Nd and 2 Dy. Through its 6 Se, Nd shares edges with 6 Tl, 3 Nd and 3 Dy, and corners with 6 Tl. Through its 6 Se, Dy shares edges with 6 Tl and 6 Nd, and corners with 6 Tl.", "No moments survive from a start with parallel spins.", "The band gap is indirect, from the zone-boundary point k = (0, 0, 0.5) to the zone-boundary point k = (0.5, 0.5, −0.5). The least direct gap lies at the zone-boundary point k = (0, 0, 0.5). Here k is in the reciprocal axes of the conventional cell.", "In VASP's r²SCAN, the gap with spin–orbit coupling is 1.37 eV, against 1.41 eV without it."], "on_the_method": {"known_error": "On compounds with a large volume per atom in our tests, it missed measured formation enthalpies by 0.06 eV per atom and volumes by 1.7% on average. Its competing phases and elements may have used any of our builds. Put on one zero, their energies agreed within 0.13 meV per atom in nine of ten, but about one magnetic run in fifty ended in another state."}}, "run_times": {"relaxation_and_ground_state": ["The learned potential PET-OMat, first guess at the structure, which DFT may not use (12 atoms): 6 s on 4 vCPUs (Intel Xeon).", "Our DFT code, r²SCAN+rVV10 single point (12 atoms, 3×3×3 k-mesh, spin-polarised): 27 s on 4 vCPUs (Intel Xeon).", "Our DFT code, r²SCAN+rVV10 relaxation, 2 runs (12 atoms): 5 s (3×3×3 k-mesh, 5 steps) and 15 s (5×5×5 k-mesh, 2 steps) on 16 vCPUs.", "Our DFT code, r²SCAN+rVV10 single point with band energies, 2 runs (12 atoms, 24 k-points): 10 s (bands at 56 k-points) and 20 s (bands at 77 k-points) on 16 vCPUs (Intel Xeon).", "Our DFT code, r²SCAN+rVV10 single point with band energies (12 atoms, 24 k-points, bands at 17 k-points): 15 s on 4 vCPUs (AMD EPYC)."]}}